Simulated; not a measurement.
{"formula": "Ca2GeP2", "space_group": "Cmc2_1", "property": "spin–orbit splittings at the band edges", "method": {"name": "r²SCAN with spin–orbit coupling", "program": "dft", "known_error": "In our tests on 11 semiconductors with no atom heavier than tellurium, r²SCAN's split-off energies were typically 5% under the measured ones (in Carrier and Wei, arXiv:cond-mat/0403409), while its gaps are usually too narrow, and its spin splittings have had only one test against measurement (Sakano et al., arXiv:1205.3005)."}, "notes": ["The bands, and so the gap, were made self-consistent with spin–orbit coupling, with no atom moved.", "Coordinates of k are in the reciprocal axes of the conventional cell."], "caution": "The crystal's structure or ground state is in some doubt; see the notes after the results.", "values": {"r²SCAN_gap_without_the_coupling_eV": 0.4, "r²SCAN_gap_with_the_coupling_eV": 0.4, "valence_top_at": "near k = (0.08, 1, 0)", "conduction_bottom_at": "near k = (0, 0, 0.38)", "valence_spin_splitting_meV": 4, "conduction_spin_splitting_meV": 0}, "structure": {"cell": {"a": 3.809, "b": 19.024, "c": 6.204}, "sites": [["Ca", "4a", 0, 0.0357, 0], ["Ca", "4a", 0, 0.1952, 0.2978], ["Ge", "4a", 0, 0.3883, 0.1929], ["P", "4a", 0, 0.1872, 0.7817], ["P", "4a", 0, 0.4192, 0.8246]], "relaxed_in": "r²SCAN", "starting_structure": "a calculated one from the Alexandria database"}, "ground_state": {"method": "r²SCAN", "program": "dft", "energy_above_hull_meV_per_atom": 89, "magnetic_order": "none"}, "notes_on_the_results": {"notes": ["Without the coupling, neither edge is a threefold level that lies clear of the other bands, so no split-off energy is given.", "Spins at the valence edge: the band's two branches lie 4.1 meV apart. The edge lies 0.137 Å⁻¹ from the zone-boundary point k = (0, 1, 0), where time reversal makes them meet, and 145 meV higher than the band there. That is more than the splitting, so the edge has been moved by something else, and no linear coefficient describes it.", "Spins at the conduction edge: the band's two branches lie within 1 meV of each other. The edge lies 0.127 Å⁻¹ from the zone-boundary point k = (0, 0, 0.5), where time reversal makes them meet, and 92 meV lower than the band there. That is more than the splitting, so the edge has been moved by something else, and no linear coefficient describes it.", "The remaining notes are on the crystal's structure and ground state.", "Another structure of this formula, one built by analogy with a form of Ba₂GeP₂, in space group P2_1/c, lies 30 meV per atom below the crystal.", "In r²SCAN, a gap as narrow as this crystal's is often half the real one, or less."]}, "run_times": {"this_property": ["r²SCAN+SOC single point with band energies (10 atoms, 60 k-points, with a search for the band edges over many further k-points): 25 s on 16 vCPUs (AMD EPYC)."]}}